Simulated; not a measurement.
{"formula": "SrZnVF6", "space_group": "P312", "property": "phonon spectrum", "method": {"name": "harmonic phonons by finite displacements in r²SCAN+U", "program": "The DFT code for the forces and phonopy 4.13 for the interpolation, with our own scripts for the force constants and sums", "known_error": "In our tests of r²SCAN on magnetic insulators, mostly with a U, the highest optical frequency at Γ, without any longitudinal shift, was typically 1% from the measured one and at worst 35% (17 crystals), and the entropy, which lacks the spins' part, up to 22% too low (4)."}, "notes": ["The force constants are from frozen waves at 4 distinct wavevectors, on a superlattice that is at least 10 Å across.", "The LO–TO splitting is from Born charges and ε∞ found by perturbation theory with PBEsol+U, on the crystal as relaxed in PBEsol+U, with a U of 2.4 eV on V, so the longitudinal modes and the highest frequency are less sure than the rest.", "The optical frequencies at Γ are without the shift of the longitudinal modes.", "The sums over the modes are given whether or not the crystal survives to each temperature, and leave out anharmonicity, thermal expansion and the spins' part.", "An instability between the calculated wavevectors could be missed, as could a weak one to a uniform strain.", "The Debye temperature is that of a Debye spectrum with the same mean frequency, and can lie far from the usual one, which rests on the sound waves.", "The dispersion's lines are in the reciprocal axes of the conventional cell, and run from Γ up to the wave that doubles the primitive cell. A point with * is interpolated, which is least sure for the lowest branches, and can make a real mode imaginary. At ζ = 0 the longitudinal modes have their shift for that direction.", "The remaining notes are on the crystal's structure and ground state.", "In our tests on five chlorides and bromides, the gap in r²SCAN with a U was up to 1.5 eV too narrow. We have tested no fluoride, whose gap may be several eV too narrow.", "r²SCAN+U can choose the wrong magnetic order, or give one to a crystal that really has none."], "caution": "The crystal's structure or ground state is in some doubt; see the notes after the results.", "structure": {"cell": {"a": 5.391, "c": 5.187}, "sites": [["Sr", "1a", 0, 0, 0], ["Zn", "1d", "1/3", "2/3", 0.5], ["V", "1f", "2/3", "1/3", 0.5], ["F", "6l", 0.007, 0.3628, 0.2852]], "relaxed_in": "r²SCAN+U (U = 1 eV on V)", "starting_structure": "a calculated one from the Alexandria database"}, "values": {"has_imaginary_modes": false, "highest_frequency_cm-1": 486, "optical_frequencies_at_gamma_cm-1": [92, 134, 134, 136, 140, 140, 177, 177, 206, 225, 237, 237, 269, 269, 329, 342, 342, 361, 361, 401, 406, 414, 414, 443], "highest_longitudinal_frequency_at_gamma_cm-1": 486, "frequencies_at_zone_boundary_cm-1": {"L": [33, 63, 86, 100, 100, 125, 136, 141, 149, 159, 193, 196, 234, 239, 240, 267, 283, 335, 342, 350, 363, 394, 405, 407, 430, 434, 442], "M": [50, 63, 90, 98, 109, 118, 127, 156, 158, 183, 187, 199, 205, 221, 244, 270, 275, 334, 336, 363, 370, 382, 396, 414, 426, 440, 473], "A": [81, 81, 93, 101, 101, 122, 122, 149, 165, 187, 188, 188, 205, 239, 239, 269, 269, 342, 342, 345, 364, 364, 402, 411, 411, 450, 484]}, "dispersion_cm-1": {"(ζ, 0, 0)": {"ζ = 0": [0, 0, 0, 92, 133, 134, 136, 140, 158, 177, 185, 206, 225, 237, 243, 269, 272, 329, 342, 345, 361, 400, 401, 406, 414, 443, 486], "ζ = 1/4*": [32, 53, 87, 96, 100, 129, 139, 140, 146, 182, 188, 206, 213, 234, 243, 269, 273, 332, 338, 351, 367, 394, 399, 414, 416, 440, 481], "ζ = 1/2": [50, 63, 90, 98, 109, 118, 127, 156, 158, 183, 187, 199, 205, 221, 244, 270, 275, 334, 336, 363, 370, 382, 396, 414, 426, 440, 473]}, "(ζ, ζ, 0)": {"ζ = 0": [0, 0, 0, 92, 133, 134, 136, 140, 158, 177, 185, 206, 225, 237, 243, 269, 272, 329, 342, 345, 361, 400, 401, 406, 414, 443, 486], "ζ = 1/3*": [61, 69, 83, 87, 94, 114, 139, 155, 169, 193, 199, 202, 206, 208, 234, 267, 272, 336, 350, 352, 373, 374, 395, 410, 436, 453, 458], "ζ = 1/2": [50, 63, 90, 98, 109, 118, 127, 156, 158, 183, 187, 199, 205, 221, 244, 270, 275, 334, 336, 363, 370, 382, 396, 414, 426, 440, 473]}, "(0, 0, ζ)": {"ζ = 0": [0, 0, 0, 120, 133, 133, 140, 140, 141, 177, 177, 206, 232, 237, 237, 269, 269, 342, 342, 345, 361, 361, 406, 414, 414, 443, 486], "ζ = 1/4*": [47, 49, 65, 121, 124, 131, 131, 136, 147, 180, 185, 195, 224, 236, 241, 267, 270, 342, 342, 345, 360, 366, 404, 410, 414, 446, 485], "ζ = 1/2": [81, 81, 93, 101, 101, 122, 122, 149, 165, 187, 188, 188, 205, 239, 239, 269, 269, 342, 342, 345, 364, 364, 402, 411, 411, 450, 484]}}, "density_of_states": {"bin_width_cm-1": 25, "percent_of_modes": [0, 2, 6, 7, 8, 7, 5, 7, 6, 7, 6, 2, 0, 9, 7, 4, 8, 6, 2, 1]}, "mean_frequency_cm-1": 247, "mean_frequency_by_element_cm-1": {"Sr": 137, "Zn": 190, "V": 265, "F": 272}, "debye_temperature_of_the_mean_frequency_K": 474, "widest_gap_cm-1": 46, "branch_groups": [{"branches": 15, "range_cm-1": [0, 254], "kinetic_energy_percent": {"F": 53, "Sr": 19, "Zn": 16, "V": 11}}, {"branches": 2, "range_cm-1": [264, 283], "kinetic_energy_percent": {"F": 93}}, {"branches": 10, "range_cm-1": [329, 486], "kinetic_energy_percent": {"F": 82, "V": 12}}], "zero_point_energy_meV_per_atom": 46.0, "vibrational_free_energy_meV_per_atom": {"50 K": 46, "100 K": 43, "200 K": 29, "298 K": 6, "600 K": -104, "1000 K": -309}, "vibrational_entropy_J_per_K_mol_atoms": {"50 K": 2.4, "100 K": 7.8, "200 K": 18.3, "298 K": 26.4, "600 K": 42.6, "1000 K": 55.1}, "isochoric_heat_capacity_J_per_K_mol_atoms": {"50 K": 4.8, "100 K": 11.3, "200 K": 18.8, "298 K": 21.7, "600 K": 24.1, "1000 K": 24.6}, "isochoric_specific_heat_at_298_K_J_per_g_K": 0.615, "mean_on_site_force_constant_N_per_m": {"Sr": 121, "Zn": 181, "V": 267, "F": 100}, "rms_displacement_along_one_axis_at_298_K_Å": {"Sr": 0.098, "Zn": 0.1, "V": 0.094, "F": 0.13}, "rms_displacement_along_one_axis_at_0_K_Å": {"Sr": 0.042, "Zn": 0.044, "V": 0.044, "F": 0.068}, "rms_displacement_by_axis_at_298_K_Å": {"Sr": {"c": 0.085, "perpendicular to c": 0.103}, "Zn": {"c": 0.113, "perpendicular to c": 0.093}, "V": {"c": 0.105, "perpendicular to c": 0.088}, "F": {"c": 0.139, "perpendicular to c": 0.125}}}, "ground_state": {"method": "r²SCAN+U", "program": "dft", "energy_above_hull_meV_per_atom": 32, "magnetic_order": "ferromagnetic", "kind_of_order_is_decided_in_this_method": false}, "notes_on_the_results": {"notes": ["The zone's boundary is listed only where a wave doubles the cell. The softest mode there has 42% of its kinetic energy on Sr, 31% on F, 17% on Zn and 10% on V, and moves the atoms mostly perpendicular to c.", "The forces are those of its calculated ferromagnetic order at 0 K.", "The remaining notes are on the crystal's structure and ground state.", "The magnetic order is undecided, since the lowest states are too close to rank with confidence.", "The gap depends on the order: in r²SCAN+U and on the same k-points, another state, with opposed spins and no net moment, has a gap that is 0.09 eV wider."]}, "run_times": {"this_property": ["r²SCAN+U single point (9 atoms, 6×6×6 k-mesh, spin-polarised): 22 s on 4 vCPUs (AMD EPYC).", "r²SCAN+U single point, 46 runs (spin-polarised): from 9 s (9 atoms, 6×6×6 k-mesh) to 48 s (18 atoms, 108 k-points) on 16 vCPUs, summing to 17 min.", "PBEsol+U single point, 2 runs (9 atoms, spin-polarised): 7 s (81 k-points) and 11 s (7×7×7 k-mesh) on 4 vCPUs (AMD EPYC).", "PBEsol+U relaxation (9 atoms, 81 k-points, spin-polarised, 5 steps): 9 s on 4 vCPUs (AMD EPYC).", "PBEsol+U single point with band energies, 2 runs (9 atoms, 7×7×7 k-mesh, spin-polarised): 18 s (bands at 21 k-points) and 23 s (bands at 67 k-points) on 4 vCPUs (AMD EPYC).", "PBEsol+U DFPT permittivity and Born charges with their ground state (9 atoms, 150 k-points, further k-points of its own for the field's response, spin-polarised): 22 s on 16 vCPUs (AMD EPYC).", "phonopy, phonon spectrum and thermal properties from given force constants (9 atoms): 3 s on 4 vCPUs (AMD EPYC).", "phonopy, phonon density of states from given force constants (9 atoms): 2 s on 4 vCPUs (AMD EPYC).", "phonopy, phonon dispersion from given force constants (9 atoms): 2 s on 4 vCPUs (AMD EPYC).", "Together these used 4.7 vCPU-hours."]}}